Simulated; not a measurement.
{"formula": "Ru4PtGa5", "space_group": "P4/mmm", "property": "Bader charges", "method": {"name": "r²SCAN, with Bader's analysis of the density", "program": "our DFT code", "known_error": "In our tests on over 100 crystals, our DFT code's and VASP's mean charges of an element differed by 0.01 e in the median, and by about 0.3 e at most, in perchlorates, where our DFT code's match a calculation with all the electrons."}, "notes": ["Sites are numbered by element in the order of the structure's list, and are given only where an element's atoms differ by 0.05 e or more.", "A Bader charge is not an oxidation state: in a salt it's usually smaller, and in an alloy it also counts how the atoms share the space.", "Our own script averages the atoms' charges, and gives any maximum of the density on a bond between two like atoms of a non-metal or metalloid to those atoms.", "Electrons between the atoms, as in an electride, count as an atom's unless the density has a maximum there.", "The values leave out spin–orbit coupling."], "caution": "The crystal's structure or ground state is in some doubt; see the notes after the results.", "values": {"mean_charges_e": {"Ru": -0.58, "Pt": -0.83, "Ga": 0.63}, "charges_of_unlike_sites_e": {"Ga1": 0.57, "Ga2": 0.72, "Ga3": 0.57}, "mean_basin_volumes_Å3": {"Ru": 16.2, "Pt": 18.6, "Ga": 10.7}}, "structure": {"cell": {"a": 3.027, "c": 14.947}, "sites": [["Ru", "2g", 0, 0, 0.2003], ["Ru", "2g", 0, 0, 0.4006], ["Pt", "1a", 0, 0, 0], ["Ga", "1d", 0.5, 0.5, 0.5], ["Ga", "2h", 0.5, 0.5, 0.109], ["Ga", "2h", 0.5, 0.5, 0.3027]], "relaxed_in": "r²SCAN", "starting_structure": "a calculated one from the Alexandria database"}, "ground_state": {"method": "r²SCAN", "program": "our DFT code", "energy_above_hull_meV_per_atom": 37, "magnetic_order": "ferromagnetic", "kind_of_order_is_decided_in_this_method": false}, "notes_on_the_results": {"notes": ["The remaining notes are on the crystal's structure and ground state.", "The magnetic order is undecided, since the lowest states are too close to rank with confidence. DFT often gives a metal weak moments that the real one lacks, so this one's may not be real."]}, "run_times": {"this_property": ["Our DFT code, r²SCAN single point with Bader charges (10 atoms, 676 k-points, spin-polarised): 34 s on 16 vCPUs (AMD EPYC)."]}}